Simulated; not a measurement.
{"title": "Diffusion of Si through ScAl, by Al vacancies", "series": ["Guests in ScAl, on the Al site", "Si in intermetallic compounds, on a host atom's site"], "method": "Plane-wave PAW DFT in our DFT code, in a neutral periodic cell of the ideal crystal, of fixed size, at 0 K, with no zero-point energy or spin–orbit coupling. The learned potential PET-OMat-S 1.0 proposed starting structures, and gives none of the values. r²SCAN relaxed them with quicker settings: a 2×2×2 k-mesh, a smearing of 0.2 eV, coarser grids, larger cores for a host's late metals, and plane waves that fade out around 390 eV. r²SCAN's energies are single points at those structures, on a 5×5×5 mesh (interpolated from a coarser one) with that cutoff at 390 eV and a search for lower electronic and magnetic states, and are extrapolated from a smearing of 0.1 eV to none. PBEsol, RPBE and optB86b-vdW gave single points on the coarse mesh, with spin only where r²SCAN has moments and with those structures stretched to each one's own lattice, and take r²SCAN's correction for the mesh.", "search": "The potential found 7 forms and tried 40 paths between them. r²SCAN then made 8 relaxations, screened the saddles that could matter by single points, and made 2 climbing-image elastic bands, from bent starts. No saddle's vibrations were calculated. The search allows one vacancy, within 6.1 Å of the guest, and at most one host atom on a wrong site, so it leaves out clusters of vacancies. This is diffusion through the perfect lattice, while in a real film grain boundaries are often much faster.", "definitions": "The migration barrier is the highest saddle of the lowest path found on which the guest can travel without end, over the defect's lowest form. The pair has to travel as a whole, so the vacancy must also get round the guest, or leave it and come back. A binding energy is positive where the two attract. The activation energies are the highest saddle over the lone guest on its site, with and without the cost of making the vacancy, and hold at low temperature while few guests are paired. But where a vacancy costs less than the binding energy, most guests on these sites are paired in equilibrium, so the one with equilibrium vacancies counts from the pair, and equals the migration barrier. Clusters aren't allowed for. A guest that prefers another sort of site has to pay that difference too. A removed host atom goes to a reservoir at either of two limits. Each is where the host meets that pure element (hexagonal close-packed Sc; face-centred cubic Al) or, if that comes first, where the other element's vacancies cost nothing. Each method has its own limits, which are named as in r²SCAN. These are outer bounds, which ignore antisites, the host's other compounds and any that the guest would form. A relaxation volume is by how much the defect would swell a free crystal, and directions are on the conventional cell's three axes.", "known_errors": "Against measurements, the main method's activation energies with equilibrium vacancies, taken at a pure element's chemical potential or midway between the two and not at these records' narrower limits, were 51% off on average (2.25 eV, and at worst 101% too high, for Mo in MoSi₂) for 10 cases in TiC, ZrC, NbC, NiAl, MoSi₂, TiSi₂, CoSi₂ and TiN, and 9 were too high. That misses our mark for the values. The other functionals erred alike. The cell's size and the search's limits explain a part. The rest, which wasn't tested, is probably that real samples are off stoichiometry, and diffuse by clusters of defects or along boundaries. So diffusion in a real film may be many decades faster. The barrier wasn't checked apart from the other terms. In tests, a final mesh 1.6 times as dense moved 9 barriers by 0.01 eV on average (0.4% of their size, and 0.03 eV at most), and 21 vacancies' formation energies by 0.03 eV on average (1.4% of their size, and 0.13 eV at most). Cells of twice the size moved 14 barriers by 0.09 eV on average (3.0% of their size, and 0.39 eV at most), and 12 vacancies' formation energies by 0.07 eV on average (2.3% of their size, and 0.29 eV at most). VASP in our DFT code's place moved 7 barriers by 0.01 eV on average (0.3% of their size, and 0.02 eV at most), and 4 vacancies' formation energies by 0.01 eV on average (0.3% of their size, and 0.02 eV at most). The search can miss a lower path or form. Of 53 routes that a test searched again, twice as hard and with other potentials, 4 ended with a saddle or a resting form over 0.1 eV lower, and 2 with one that much higher, by up to 23% of the barrier. Binding energies are less sure in proportion. The denser mesh moved 7 of them by 0.03 eV on average (9% of their size, and 0.06 eV at most), and the larger cells moved 10 by 0.04 eV (10%, and 0.14 eV at most).", "doubts": ["Some of these results are doubtful; see the notes after them."], "host": {"name": "ScAl", "structure": "CsCl type", "space_group": "Pm-3m (221)", "r²SCAN lattice constants, Å": [3.371, 3.371, 3.371], "r²SCAN bulk modulus, GPa": 81, "supercell": "108 sites, at least 14.3 Å from their images", "formation energy, eV per atom": {"r²SCAN": -0.49, "PBEsol": -0.47, "RPBE": -0.43, "optB86b-vdW": -0.48}, "r²SCAN mean Bader charges, e": {"Sc": 1.28, "Al": -1.28}, "r²SCAN chemical potentials, in eV from the pure elements'": {"Sc-rich": {"Sc": 0.0, "Al": -0.98}, "Al-rich": {"Sc": -0.98, "Al": 0.0}}}, "values": {"migration barrier, eV": {"r²SCAN": 2.81, "PBEsol": 2.66, "RPBE": 2.46, "optB86b-vdW": 2.54}, "vacancy's formation energy, eV": {"against pure Al": {"r²SCAN": 1.44, "PBEsol": 1.51, "RPBE": 1.24, "optB86b-vdW": 1.44}, "Sc-rich": {"r²SCAN": 0.45, "PBEsol": 0.58, "RPBE": 0.38, "optB86b-vdW": 0.49}, "Al-rich": {"r²SCAN": 1.44, "PBEsol": 1.51, "RPBE": 1.24, "optB86b-vdW": 1.44}}, "activation energy with equilibrium vacancies, eV": {"Sc-rich": {"r²SCAN": 2.93, "PBEsol": 2.95, "RPBE": 2.56, "optB86b-vdW": 2.75}, "Al-rich": {"r²SCAN": 3.91, "PBEsol": 3.88, "RPBE": 3.43, "optB86b-vdW": 3.7}}, "binding energy of the lowest pair, eV": {"r²SCAN": 0.34, "PBEsol": 0.29, "RPBE": 0.27, "optB86b-vdW": 0.28}, "activation energy at a fixed concentration of vacancies, eV": {"r²SCAN": 2.48, "PBEsol": 2.37, "RPBE": 2.19, "optB86b-vdW": 2.26}, "r²SCAN binding energy of a pair 5.84 Å apart, partly with the quicker settings, eV": 0.02, "the path's highest hop that moves the guest": {"in which": "the guest moves 3.22 Å", "its top over the lowest pair, eV": {"r²SCAN": 2.31, "PBEsol": 2.31, "RPBE": 2.02, "optB86b-vdW": 2.18}}, "directions": "That barrier is for travel in all three dimensions.", "agreement": "r²SCAN, PBEsol, RPBE and optB86b-vdW put the migration barrier from 2.46 to 2.81 eV, a spread of 12% of r²SCAN's value."}, "rates": {"about": "Each is log₁₀ of a rate in s⁻¹, as ν exp(−E/kT) with that functional's energy. ν is 6.6 THz, the frequency in a sine-shaped well of the limiting hop's r²SCAN height, length and mass. That leaves out the entropy and the number of equivalent hops, which can add two or more decades, and an error of 0.1 eV is 0.75 decades at 400 °C.", "one pair's passages over the highest saddle": {"100 °C": {"r²SCAN": -25.2, "PBEsol": -23.1, "RPBE": -20.4, "optB86b-vdW": -21.4}, "400 °C": {"r²SCAN": -8.2, "PBEsol": -7.1, "RPBE": -5.6, "optB86b-vdW": -6.2}, "800 °C": {"r²SCAN": -0.4, "PBEsol": 0.3, "RPBE": 1.3, "optB86b-vdW": 0.9}}}, "the lowest form, in r²SCAN": {"form": "The guest is on a site of Al, 0.08 Å from its centre. Empty site: Al (3.3 Å from the guest).", "guest's nearest atoms' distances, Å": {"Sc": [2.81, 2.81, 2.81, 2.81, 2.87, 2.87, 2.87, 2.87], "Al": [3.43, 3.44, 3.44, 3.44, 3.54]}, "guest's Bader charge, e": -2.08, "guest's Bader volume, Å³": 29.8, "guest's moment, μB": 0.0, "relaxation volume, Å³": -7.5, "atoms around the guest (x y z from it, Å)": "Sc -1.61 -1.64 -1.62; Sc -1.61 -1.64 1.62; Sc 1.62 -1.64 1.62; Sc 1.62 -1.63 -1.62; Sc -1.63 1.71 1.63; Sc -1.63 1.71 -1.63; Sc 1.64 1.71 1.63; Sc 1.64 1.71 -1.63; Al -3.43 0.05 0.00; Al 0.00 0.06 -3.44; Al 0.00 0.06 3.44; Al 3.44 0.05 0.00"}, "the highest saddle, in r²SCAN": {"on a hop in which": "an atom of Al moves 3.39 Å", "that atom's nearest atoms' distances, Å": {"Sc": [2.63, 2.63, 2.66, 2.66]}, "guest's nearest atoms' distances, Å": {"Sc": [2.83, 2.83, 2.84, 2.84, 2.87, 2.87, 2.88, 2.88], "Al": [3.41, 3.42, 3.45, 3.49, 3.49]}, "guest's Bader charge, e": -2.02, "guest's Bader volume, Å³": 29.2, "guest's moment, μB": 0.0, "relaxation volume, Å³": 4.8, "atoms around the guest (x y z from it, Å)": "Sc 1.71 -1.61 -1.58; Sc 1.71 1.61 -1.58; Sc 1.52 -1.74 1.64; Sc 1.52 1.74 1.64; Sc -1.66 1.70 1.61; Sc -1.66 -1.70 1.61; Sc -1.64 1.62 -1.71; Sc -1.64 -1.62 -1.71; Al -0.07 0.00 3.41; Al -3.42 0.00 -0.02; Al 0.10 0.00 -3.45; Al -0.02 3.49 -0.11; Al -0.02 -3.49 -0.11"}, "path": {"about": "Energies here are r²SCAN's with the quicker settings, over form A, which is the lowest with the final ones. These hops can be repeated without end, and each round advances the guest by 1.95 Å along [1 1 1] on average.", "forms": {"A": {"energy, eV": 0.0, "form": "The guest is on a site of Al, 0.08 Å from its centre. Empty site: Al (3.3 Å from the guest)."}, "B": {"energy, eV": 0.29, "form": "The guest is on a site of Al, 0.03 Å from its centre. Empty site: Al (4.7 Å from the guest)."}}, "hops": [{"from": "A", "to": "B", "in which": "an atom of Al moves 3.39 Å", "top, eV": 2.77}, {"from": "B", "to": "A", "in which": "an atom of Al moves 3.39 Å", "top, eV": 2.77}, {"from": "A", "to": "A", "in which": "the guest moves 3.22 Å", "top, eV": 2.29}]}, "notes_on_the_results": {"doubts": ["With the highest saddle the whole cell distorts (its far half by 0.11 Å), so that energy may depend much on the cell's size.", "A host atom's hop limits the path, and atoms can take wrong sites well under its top. Cycles with two host atoms on wrong sites weren't tried, so the barrier is an upper bound."]}, "run_times": ["r²SCAN relaxation of the perfect supercell, in our DFT code (108 atoms): 83 s on 16 vCPUs (AMD EPYC).", "r²SCAN single points at the full cutoff, on the fine mesh with a search for lower electronic states, and on the coarse mesh, in our DFT code, 6 runs (107 to 108 atoms): 26 to 43 s each on one H100.", "single points in PBEsol, RPBE, optB86b-vdW, in our DFT code, 4 runs (107 to 108 atoms): 11 to 20 s each on one H100.", "relaxations of a reference crystal or molecule in each functional, in our DFT code, 8 runs (1 to 8 atoms): 5 to 22 s each on 8 vCPUs (AMD EPYC, Intel Xeon).", "a search for forms and paths with the learned potential PET-OMat-S 1.0, which only proposes structures (107 atoms): 568 s on 8 vCPUs (AMD EPYC).", "a stretch of the search for the lowest path, which is many r²SCAN relaxations and elastic bands, in our DFT code (107 atoms): 53 s on one H100.", "a search for single sites' forms with the learned potential PET-OMat-S 1.0, which only proposes structures, 2 runs (107 to 108 atoms): 42 to 127 s each on 4 vCPUs (Intel Xeon).", "r²SCAN relaxations of one site, in our DFT code, 2 runs (107 to 108 atoms): 89 to 117 s each on 8 vCPUs (AMD EPYC, AMD EPYC 9755)."]}